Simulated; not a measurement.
{"property": "hyperfine couplings of a paramagnetic defect, as ESR and ENDOR would see them", "host": "α-quartz SiO₂", "formula": "SiO2", "defect": "Hf on a site of Si next to an interstitial O", "symbol": "Hf_Si–O_i", "charge": 2, "spin_S": "1", "method": "Every coupling is calculated by DFT, and not measured, in the plane-wave PAW program VASP 6.6.1 (a patched build), with the tensors as in Szász, Hornos, Marsman and Gali (Phys. Rev. B 88, 075202). Each is under its method's name: the screened hybrid HSE06; DD-PBE0, an unscreened hybrid with a share of 1/ε∞ = 0.417 of exact exchange (with ε∞ from r²SCAN in our DFT code); the meta-GGA r²SCAN; or the GGA PBEsol. With less exact exchange a trapped carrier tends to spread further. The cell has 144 sites, on r²SCAN's lattice from our DFT code, with the Γ point alone, a cutoff of 400 eV and the PAW files Hf_sv, O and Si_GW. The starting structure and the spin came from an earlier search over sites, shapes and spins, in r²SCAN and HSE06 in our DFT code. HSE06 relaxed it at that spin, aiming at forces under 0.05 eV/Å. Each method was then made self-consistent at that one structure and spin, from HSE06's orbitals. The contact term includes VASP's perturbative term for the core's polarisation at O, which VASP finds with a GGA's potential in every method. It leaves out the frozen core's polarisation at Hf and Si. No quadrupole coupling is given for Hf, as the field gradient there depends too much on the PAW file or on spin–orbit coupling. The calculation is scalar-relativistic, with no spin–orbit coupling, and so has no g shift and no orbital term. It has no vibrations either. Nuclear spins, moments and abundances are from EasySpin's table, after Stone (IAEA INDC(NDS)-0658 and 0650).", "lab_check": "For nuclei other than transition-metal guests' own, the method passed its check against 73 measured couplings of 45 centres: HSE06's median error in a coupling's size was 7%, with 65 within 30%. DD-PBE0's was 7%, r²SCAN's 10% and PBEsol's 19%. HSE06's median error in 16 measured quadrupole couplings' sizes was 8%, and 58 of 71 centres had the point group of their source's model. Signs weren't checked, and many of the measured values were read from abstracts or from others' tables. Another 8 measured centres have no finished calculation.", "known_error": "In tests in HSE06 on a few centres, the largest coupling of the atom with the most spin changed by up to 7% in a cell twice as large (5 centres, in SiC, AlN, Si₃N₄ and HfO₂), by up to 3% with a higher cutoff and finer grids (9 centres), and by under 1% when relaxed further (10). In the first two of those tests, weaker couplings changed by up to 11% and 6%. All of those were at the Γ point. For five more centres in smaller cells of InGaZnO₄, In₂O₃ and ZnO, three of them at a mean-value point, the higher cutoff and finer grids changed none by over 4%. In narrower gaps the spin reaches further, and the errors are larger: for Se⁺ in Si, in PBEsol, 512 sites on a mesh changed the nearest Si's coupling by about 20%, and a weaker one by over a factor of two. Each PAW file was tested on a few small radicals or free ions, against all-electron X2C in PySCF in the same functional, with the coupling's operator by our own code. Each isotope below has VASP's error in a for the worst test with s-like spin, and for the worst with pure p or d spin, whose a comes from polarisation alone, where there was such a test. Those errors are percentages of the all-electron HSE06 value, and a positive one lies on the side away from zero. With p or d spin, much of r²SCAN's and PBEsol's difference from HSE06 in a is this error in the core's treatment, so b and the atoms' spins compare the functionals more fairly. The field gradients weren't tested in that way. Quadrupole couplings of B, Zn, Ga, Ge and In may be somewhat off. Searching 61 defects again, with three times the random moves, found a lower state at 7 of their 183 stable charges (4%).", "definitions": "Couplings are for H = S·A·I, with the state's whole spin S, and include the sign of the isotope's magnetic moment. The isotropic part a is the contact term. The axial part b is half of the dipolar principal value of largest size, so an axial tensor has a + 2b along its axis and a − b across it. At g = 2, 28.0 MHz splits a line by 1 mT. Vzz is the electric field gradient's principal value of largest size, and η is |Vxx − Vyy|/|Vzz|. In the methods other than HSE06, b and Vzz are from the principal values whose axes lie nearest to HSE06's. An atom's spin is the net spin, in electrons, of all the space that is nearer to it than to any other atom, so a vacancy's is shared among its neighbours. The parts by angular momentum are those within its PAW sphere, which misses much of a diffuse orbital and can take in some of a neighbour's. Places are in Å from the defect's middle. They and the axes are in the Cartesian frame of the primitive cell below. A small v is a vacancy.", "structure_in_HSE06": {"in_words": "One Hf lies between the sites, with 6 O at 1.89 to 2.62 Å. One O lies between the sites, with 1 O at 1.22 Å. A 4-fold site of Si is empty, 1.64 Å from the Hf and 1.83 Å from the O. Those two atoms are 3.44 Å apart. A host's atom between the sites, with an empty site beside it, has sometimes just swung aside, with its bonds whole.", "atoms_as_element_x_y_z_spin": ["Hf 0.57 -1.38 -0.79 0.00", "O -0.71 1.45 0.70 1.17", "O 0.17 1.16 1.49 0.71", "O -0.80 -0.13 -1.34 0.03", "O 1.87 -0.01 -0.37 0.00", "O -0.22 -1.78 0.88 0.00", "O -0.44 -2.68 -2.31 0.00"]}, "spin_on_all_atoms_by_element": {"HSE06": {"Hf": 0.0, "O": 1.98, "Si": 0.02}, "DD-PBE0": {"Hf": 0.0, "O": 1.98, "Si": 0.02}, "r²SCAN": {"Hf": 0.0, "O": 1.98, "Si": 0.02}, "PBEsol": {"Hf": 0.0, "O": 1.97, "Si": 0.03}}, "isotopes": {"¹⁷O": {"I": "5/2", "γ/2π_MHz/T": -5.774, "Q_barn": -0.0256, "natural_abundance_percent": 0.038, "tests_on_radicals": {"with s-like spin": {"all_electron_a_in_HSE06_MHz": -275, "VASP's_error_percent": {"HSE06": 3, "r²SCAN": 15, "PBEsol": 6}}, "with pure p spin": {"all_electron_a_in_HSE06_MHz": -58.8, "VASP's_error_percent": {"HSE06": 5, "r²SCAN": 69, "PBEsol": 19}}, "VASP's_error_in_b_in_HSE06_percent": 2}}, "¹⁷⁷Hf": {"I": "7/2", "γ/2π_MHz/T": 1.728, "Q_barn": 3.37, "natural_abundance_percent": 18.6, "tests_on_radicals": {"with pure d spin": "none", "with s-like spin": {"all_electron_a_in_HSE06_MHz": 511, "VASP's_error_percent": {"HSE06": 10, "r²SCAN": 10, "PBEsol": 12}}, "VASP's_error_in_b_in_HSE06_percent": -7}}, "²⁹Si": {"I": "1/2", "γ/2π_MHz/T": -8.465, "natural_abundance_percent": 4.6832, "tests_on_radicals": {"with s-like spin": {"all_electron_a_in_HSE06_MHz": -416, "VASP's_error_percent": {"HSE06": 1, "r²SCAN": -5, "PBEsol": 2}}, "with pure p spin": {"all_electron_a_in_HSE06_MHz": -145, "VASP's_error_percent": {"HSE06": 3, "r²SCAN": -15, "PBEsol": 8}}, "VASP's_error_in_b_in_HSE06_percent": -1}}}, "about_the_shells": "No symmetry was imposed on the runs. The approximate point group has those of the crystal's operations that keep the nearby atoms within 0.07 Å (0.2 Å in a flexible network, if its bonds match), and the main spins and their couplings within 15%, in HSE06 or on a mesh if one was run. Spins and tensors are averaged over it, since the supercell and its k-point often have less symmetry than the defect. Where they split like nuclei by more than that, the group found is too low. A shell is the nuclei of one element that lie about as far from the defect's middle and whose principal values match within about 5% of the largest, by symmetry or by chance. Its values are their mean, and its place, neighbours and axis are those of one of them. Only the defect's own atoms, those with the most spin and the most strongly coupled are given, and none that lies nearly as close to the defect's image in the next cell. The values are for one frozen structure, whose spin can be gathered on fewer atoms than ESR finds. A real centre that hops or tunnels between like distortions shows their average, and one on another of the host's sites may differ.", "approximate_point_group": "C1", "shells": [{"nucleus": "¹⁷O", "count": 1, "role": "the defect's own and the one with the most spin in HSE06", "place_Å": "-0.71 1.45 0.70", "neighbours": "1 O at 1.22 Å", "spin_on_each_atom": {"HSE06": 1.175, "DD-PBE0": 1.217, "r²SCAN": 1.132, "PBEsol": 1.081}, "spin_in_its_sphere_in_HSE06": {"s": 0.016, "p": 1.002}, "isotropic_a_MHz": {"HSE06": -39.4, "DD-PBE0": -57.1, "r²SCAN": -60.6}, "core's_part_of_a_in_HSE06_MHz": 91.4, "axial_b_MHz": {"HSE06": 56.1, "DD-PBE0": 58.8, "r²SCAN": 54.3, "PBEsol": 49.7}, "principal_values_in_HSE06_MHz": [-104, -87.2, 72.8], "axis_of_b_in_HSE06": "0.74 -0.18 0.65", "quadrupole_coupling_eQVzz/h_MHz": {"HSE06": -8.03, "DD-PBE0": -7.5, "r²SCAN": -8.72, "PBEsol": -8.94}, "η_in_HSE06": 0.4}, {"nucleus": "¹⁷⁷Hf", "count": 1, "role": "the defect's own", "place_Å": "0.57 -1.38 -0.79", "from_the_nearest_atom_with_the_most_spin_Å": 3.44, "neighbours": "6 O at 1.89 to 2.62 Å", "spin_on_each_atom": {"HSE06": -0.001, "DD-PBE0": -0.001, "r²SCAN": -0.001, "PBEsol": 0.0}, "spin_in_its_sphere_in_HSE06": {"d": -0.001}, "isotropic_a_MHz": {"HSE06": -0.72, "DD-PBE0": -0.51, "r²SCAN": -1.17, "PBEsol": -1.31}, "axial_b_MHz": {"HSE06": 0.04, "DD-PBE0": 0.05, "r²SCAN": 0.02, "PBEsol": 0.02}, "principal_values_in_HSE06_MHz": [-0.76, -0.74, -0.64]}, {"nucleus": "¹⁷O", "count": 1, "place_Å": "0.17 1.16 1.49", "from_the_nearest_atom_with_the_most_spin_Å": 1.22, "neighbours": "1 O at 1.22 Å and 1 Si at 1.90 Å", "spin_on_each_atom": {"HSE06": 0.707, "DD-PBE0": 0.7, "r²SCAN": 0.696, "PBEsol": 0.684}, "spin_in_its_sphere_in_HSE06": {"s": 0.014, "p": 0.572}, "isotropic_a_MHz": {"HSE06": -45.2, "DD-PBE0": -56.0, "r²SCAN": -58.1, "PBEsol": -27.7}, "core's_part_of_a_in_HSE06_MHz": 53.1, "axial_b_MHz": {"HSE06": 33.3, "DD-PBE0": 34.0, "r²SCAN": 32.8, "PBEsol": 30.6}, "principal_values_in_HSE06_MHz": [-95.2, -61.8, 21.5], "axis_of_b_in_HSE06": "0.76 -0.10 0.64", "quadrupole_coupling_eQVzz/h_MHz": {"HSE06": -10.1, "DD-PBE0": -10.5, "r²SCAN": -10.2, "PBEsol": -9.67}, "η_in_HSE06": 0.25}, {"nucleus": "²⁹Si", "count": 1, "place_Å": "1.38 2.48 2.12", "from_the_nearest_atom_with_the_most_spin_Å": 2.73, "neighbours": "4 O at 1.56 to 1.90 Å", "spin_on_each_atom": {"HSE06": 0.023, "DD-PBE0": 0.021, "r²SCAN": 0.023, "PBEsol": 0.027}, "spin_in_its_sphere_in_HSE06": {"s": 0.003, "p": 0.009, "d": 0.007}, "isotropic_a_MHz": {"HSE06": -12.3, "DD-PBE0": -10.7, "r²SCAN": -14.0, "PBEsol": -17.3}, "axial_b_MHz": {"HSE06": -2.87, "DD-PBE0": -2.77, "r²SCAN": -2.78, "PBEsol": -2.9}, "principal_values_in_HSE06_MHz": [-18.1, -9.52, -9.39], "axis_of_b_in_HSE06": "0.66 0.63 0.40"}, {"nucleus": "¹⁷O", "count": 1, "place_Å": "-0.80 -0.13 -1.34", "from_the_nearest_atom_with_the_most_spin_Å": 2.57, "neighbours": "1 Si at 1.62 Å and 1 Hf at 1.93 Å", "spin_on_each_atom": {"HSE06": 0.029, "DD-PBE0": 0.019, "r²SCAN": 0.044, "PBEsol": 0.054}, "spin_in_its_sphere_in_HSE06": {"s": 0.001, "p": 0.026}, "isotropic_a_MHz": {"HSE06": -4.93, "DD-PBE0": -4.48, "r²SCAN": -6.91, "PBEsol": -5.54}, "core's_part_of_a_in_HSE06_MHz": 2.08, "axial_b_MHz": {"HSE06": -2.75, "DD-PBE0": -2.08, "r²SCAN": -3.86, "PBEsol": -4.36}, "principal_values_in_HSE06_MHz": [-10.4, -2.38, -1.98], "axis_of_b_in_HSE06": "0.06 0.59 0.80", "quadrupole_coupling_eQVzz/h_MHz": {"HSE06": -3.3, "DD-PBE0": -3.47, "r²SCAN": -2.97, "PBEsol": -2.83}, "η_in_HSE06": 0.09}, {"nucleus": "¹⁷O", "count": 1, "place_Å": "-0.81 3.97 -0.47", "from_the_nearest_atom_with_the_most_spin_Å": 2.78, "neighbours": "2 Si at 1.62 Å", "spin_on_each_atom": {"HSE06": 0.013, "DD-PBE0": 0.009, "r²SCAN": 0.021, "PBEsol": 0.027}, "spin_in_its_sphere_in_HSE06": {"s": 0.001, "p": 0.011}, "isotropic_a_MHz": {"HSE06": -3.25, "DD-PBE0": -2.86, "r²SCAN": -4.65, "PBEsol": -4.11}, "core's_part_of_a_in_HSE06_MHz": 0.88, "axial_b_MHz": {"HSE06": -1.43, "DD-PBE0": -1.12, "r²SCAN": -2.05, "PBEsol": -2.42}, "principal_values_in_HSE06_MHz": [-6.1, -1.85, -1.8], "axis_of_b_in_HSE06": "-0.21 0.90 -0.39", "quadrupole_coupling_eQVzz/h_MHz": {"HSE06": -5.26, "DD-PBE0": -5.38, "r²SCAN": -4.96, "PBEsol": -4.89}, "η_in_HSE06": 0.32}, {"nucleus": "¹⁷O", "count": 1, "place_Å": "-2.87 2.84 0.66", "from_the_nearest_atom_with_the_most_spin_Å": 2.57, "neighbours": "2 Si at 1.61 to 1.62 Å", "spin_on_each_atom": {"HSE06": 0.013, "DD-PBE0": 0.009, "r²SCAN": 0.02, "PBEsol": 0.025}, "spin_in_its_sphere_in_HSE06": {"s": 0.001, "p": 0.012}, "isotropic_a_MHz": {"HSE06": -2.2, "DD-PBE0": -2.02, "r²SCAN": -2.83, "PBEsol": -2.42}, "core's_part_of_a_in_HSE06_MHz": 0.96, "axial_b_MHz": {"HSE06": -1.57, "DD-PBE0": -1.28, "r²SCAN": -2.04, "PBEsol": -2.26}, "principal_values_in_HSE06_MHz": [-5.34, -0.67, -0.58], "axis_of_b_in_HSE06": "0.87 -0.47 0.17", "quadrupole_coupling_eQVzz/h_MHz": {"HSE06": -5.32, "DD-PBE0": -5.44, "r²SCAN": -5.05, "PBEsol": -4.98}, "η_in_HSE06": 0.15}, {"nucleus": "¹⁷O", "count": 1, "place_Å": "2.09 2.87 0.77", "from_the_nearest_atom_with_the_most_spin_Å": 3.14, "neighbours": "2 Si at 1.57 to 1.64 Å", "spin_on_each_atom": {"HSE06": 0.008, "DD-PBE0": 0.006, "r²SCAN": 0.01, "PBEsol": 0.013}, "spin_in_its_sphere_in_HSE06": {"s": 0.001, "p": 0.007}, "isotropic_a_MHz": {"HSE06": -2.63, "DD-PBE0": -2.2, "r²SCAN": -3.18, "PBEsol": -3.21}, "core's_part_of_a_in_HSE06_MHz": 0.54, "axial_b_MHz": {"HSE06": -1.04, "DD-PBE0": -0.88, "r²SCAN": -1.17, "PBEsol": -1.31}, "principal_values_in_HSE06_MHz": [-4.71, -1.67, -1.52], "axis_of_b_in_HSE06": "0.74 0.66 -0.12", "quadrupole_coupling_eQVzz/h_MHz": {"HSE06": -5.33, "DD-PBE0": -5.43, "r²SCAN": -5.08, "PBEsol": -5.02}, "η_in_HSE06": 0.3}], "zero_field_splitting": {"about": "It's for H = D(Sz² − S(S+1)/3) + E(Sx² − Sy²), and has only the electrons' magnetic dipole interaction, in one spin-polarised determinant. That leaves out spin–orbit coupling, which matters beside heavier atoms, or where two spins share one atom or a diatomic. It isn't corrected for spin contamination, which can change it by tens of per cent. A D or an E under about 150 MHz can be wholly the supercell's, and where E is near D/3, D's sign means little. Unless symmetry makes it zero, a small E beside a large D is rough, and is given only as a bound. It missed its check against 8 measured centres in diamond, SiC and h-BN: HSE06's median error in D's size was 42%, with 6 too large, and PBEsol's was 23%.", "D_MHz": {"HSE06": 59481, "DD-PBE0": 64685, "r²SCAN": 56935, "PBEsol": 47573}, "size_of_E_MHz": {"HSE06": "under 670", "DD-PBE0": "under 790", "r²SCAN": "under 640", "PBEsol": "under 520"}, "axis_in_HSE06": "0.75 -0.16 0.64"}, "agreement_between_methods": {"about": "Each is against HSE06. The overlap is 1 − Σ|s − s′|/Σ(|s| + |s′|) over all atoms, and is 1 where their spins are the same. The counts and the mean are over the shells above that have a principal value of 5 MHz or more in HSE06, and the mean is of the changes' sizes, in the principal value whose axis lies nearest to that of HSE06's largest.", "DD-PBE0": {"overlap_of_the_atoms'_spins": 0.98, "shells_with_the_same_sign_of_a": "6 of 6", "same_strongest_shell": true, "mean_change_in_the_largest_principal_value_percent": 16}, "r²SCAN": {"overlap_of_the_atoms'_spins": 0.97, "shells_with_the_same_sign_of_a": "6 of 6", "same_strongest_shell": true, "mean_change_in_the_largest_principal_value_percent": 25}, "PBEsol": {"overlap_of_the_atoms'_spins": 0.94, "shells_with_the_same_sign_of_a": "6 of 6", "same_strongest_shell": true, "mean_change_in_the_largest_principal_value_percent": 33}}, "host_crystal": {"space_group": "P3_221", "primitive_cell_Å": ["4.9192 0.0000 0.0000", "-2.4596 4.2602 0.0000", "0.0000 0.0000 5.4160"], "supercell_matrix": [[-2, 1, 0], [-2, -3, 0], [2, 1, 2]], "nearest_image_Å": 13}, "run_times": ["a rough start in PBEsol or PBEsol+U, an HSE06 relaxation, and the couplings in HSE06 and then in the three other methods, in VASP (145 atoms): 10,874 s on 16 vCPUs (AMD EPYC)."]}